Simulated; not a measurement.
{"material": "amorphous Zr₀.₆Lu₀.₄O₁.₅₄N₀.₁₇ on 4H-SiC", "family": "amorphous insulators on GaN and silicon carbide", "design": {"channel": "4H-SiC", "host": "Zr", "guest": "Lu", "share": 0.4, "nitrogen": 0.1}, "what": "one cell of amorphous Zr₀.₆Lu₀.₄O₁.₅₄N₀.₁₇", "formula": "Lu14Zr21N6O54", "method": "Quenched from the melt with the learned potential PET-MAD, which also gave the vibrations, and relaxed with its cell in r²SCAN (our DFT code). The gap with vibrations is from one snapshot, so its difference from the gap at rest is noisy. A gap is at Γ. It passes over one filled level for every 20 anions, and up to as many empty ones that are spread over fewer than ten atoms. The optical permittivity is from r²SCAN in VASP.", "check_against_measurements": {"summary": "Barriers for holes were compared with 18 photoemission values from three groups, mostly of simple oxides on GaN. A change of insulator within one group's values was 0.63 eV off, against 1.03 eV for predicting no change, but among the metal oxides alone it was hardly better than predicting no change. Barriers for electrons failed the same check (1.6 eV off, no better than no change), and oxynitrides, the interface's own dipole and the other properties are unchecked.", "properties": {"barrier for holes": {"bar": "missed, with an error in a change of 0.63 eV, where 0.5 was allowed and predicting no change gives 1.03", "least_change_taken_as_resolved": "0.65 eV"}}, "failed": {"barrier for electrons": "an error in a change of 1.63 eV, against a bar of 0.50 and 1.60 for predicting no change"}}, "known_limit": "Against 12 measured cases on GaN and SiC, ten of this method's conduction edges were within about 0.8 eV, as often high as low. MgO's was about 3 eV too low, and that of an oxide of Al and Ti 1.5 eV too high. So a change in the barrier for electrons between insulators was no better than predicting none.", "caveats": ["By our own rule, a cell is partly crystallised if its cations' strongest Bragg peak is over half a perfect crystal's. Glassy ones have 0.15 to 0.4 of it, and some lie between.", "The hybrid's gaps of these glasses can miss those of real films by about 2 eV either way. Silica's is 9.9 eV against a measured 8.9 (Afanas'ev and Stesmans, 2000), and MgO's barriers on GaN are 2.3 eV for holes and 0.1 for electrons, against a measured 1.2 and 2.8 (Supardan and colleagues, 2019)."], "quench_ps": 14.4, "partly_crystallised": false, "density_g_cm3": 6.79, "optical_permittivity_zz": 4.312, "gap_ev": {"r2scan": 3.813, "hse06": 4.779, "dielectric_dependent_pbe0": 5.379, "dielectric_dependent_pbe0_with_vibrations": 5.211}, "cations": {"Lu": {"anions_around": 6.357, "median_bond_angstrom": 2.254}, "Zr": {"anions_around": 6.0, "median_bond_angstrom": 2.131}}, "largest_force_left_ev_angstrom": 0.027, "structure_from_learned_potential": {"lattice_angstrom": [[10.906, 0.0, 0.0], [0.0, 10.906, 0.0], [0.0, 0.0, 10.906]], "sites_fractional": [["O", 0.7168, 0.3025, 0.5425], ["Lu", 0.0556, 0.5387, 0.5955], ["O", 0.9648, 0.2788, 0.1139], ["N", 0.2576, 0.0017, 0.1923], ["Zr", 0.2543, 0.8094, 0.584], ["O", 0.9475, 0.942, 0.7693], ["O", 0.1607, 0.5238, 0.3903], ["O", 0.0109, 0.1872, 0.8302], ["O", 0.4734, 0.3002, 0.3771], ["O", 0.0467, 0.5706, 0.7901], ["O", 0.899, 0.5476, 0.4813], ["N", 0.6717, 0.8671, 0.6668], ["O", 0.4515, 0.2784, 0.1417], ["Zr", 0.5605, 0.4149, 0.2425], ["Lu", 0.5504, 0.3181, 0.6721], ["Zr", 0.5955, 0.1673, 0.0598], ["O", 0.0925, 0.7272, 0.5379], ["Zr", 0.1384, 0.5476, 0.9574], ["O", 0.6562, 0.3443, 0.0523], ["O", 0.7372, 0.1015, 0.809], ["Zr", 0.0717, 0.9354, 0.1937], ["Zr", 0.3288, 0.1849, 0.2649], ["Zr", 0.4087, 0.571, 0.7494], ["Zr", 0.3777, 0.8965, 0.3168], ["O", 0.338, 0.7392, 0.4176], ["O", 0.3875, 0.7575, 0.1768], ["O", 0.1373, 0.7726, 0.2662], ["O", 0.1641, 0.8231, 0.7577], ["N", 0.2117, 0.509, 0.1291], ["O", 0.4116, 0.8505, 0.9466], ["Zr", 0.711, 0.7463, 0.8138], ["Lu", 0.9786, 0.6914, 0.3658], ["O", 0.9982, 0.0627, 0.301], ["Zr", 0.8516, 0.1798, 0.2297], ["O", 0.242, 0.4867, 0.6504], ["O", 0.351, 0.2749, 0.6311], ["Zr", 0.0891, 0.2005, 0.0019], ["Zr", 0.7242, 0.8633, 0.2881], ["O", 0.4931, 0.4901, 0.5911], ["O", 0.4877, 0.1176, 0.9223], ["O", 0.0487, 0.7016, 0.9993], ["O", 0.7134, 0.3623, 0.78], ["Zr", 0.3454, 0.1014, 0.5581], ["Zr", 0.3646, 0.0007, 0.0237], ["N", 0.7054, 0.2876, 0.2813], ["O", 0.866, 0.7239, 0.6969], ["Zr", 0.7954, 0.414, 0.416], ["Lu", 0.6162, 0.1615, 0.4232], ["Zr", 0.0025, 0.752, 0.818], ["O", 0.6541, 0.8975, 0.916], ["O", 0.8816, 0.083, 0.5681], ["Zr", 0.8359, 0.898, 0.6026], ["O", 0.6573, 0.5306, 0.3596], ["Lu", 0.0425, 0.1692, 0.4728], ["Zr", 0.828, 0.9935, 0.9244], ["O", 0.8246, 0.8098, 0.4354], ["Lu", 0.3244, 0.4102, 0.4759], ["O", 0.503, 0.0324, 0.153], ["Lu", 0.1727, 0.3072, 0.7211], ["Lu", 0.5154, 0.6524, 0.4617], ["O", 0.9415, 0.5495, 0.2253], ["O", 0.7367, 0.0407, 0.3205], ["Zr", 0.6472, 0.465, 0.915], ["O", 0.0085, 0.0177, 0.0326], ["Lu", 0.0834, 0.3952, 0.248], ["O", 0.9028, 0.8245, 0.2113], ["Lu", 0.85, 0.232, 0.7035], ["Lu", 0.1328, 0.0148, 0.7784], ["Lu", 0.8636, 0.6702, 0.0877], ["O", 0.4685, 0.4005, 0.841], ["N", 0.5579, 0.6402, 0.857], ["O", 0.6715, 0.7493, 0.1364], ["O", 0.7875, 0.581, 0.9302], ["Lu", 0.352, 0.3967, 0.0182], ["O", 0.5384, 0.1266, 0.6097], ["O", 0.0107, 0.3339, 0.6129], ["Zr", 0.5132, 0.7181, 0.0387], ["O", 0.1743, 0.3584, 0.9128], ["N", 0.2177, 0.2516, 0.3937], ["O", 0.2147, 0.2608, 0.1303], ["O", 0.7681, 0.0944, 0.0753], ["Lu", 0.5523, 0.995, 0.7651], ["O", 0.2515, 0.951, 0.4632], ["O", 0.9402, 0.2994, 0.3604], ["O", 0.5588, 0.8288, 0.3655], ["O", 0.4364, 0.066, 0.3881], ["O", 0.1625, 0.1259, 0.6274], ["O", 0.8572, 0.8074, 0.9329], ["O", 0.4163, 0.5289, 0.3339], ["Zr", 0.266, 0.6284, 0.2614], ["O", 0.5051, 0.529, 0.0852], ["O", 0.2306, 0.0898, 0.9266], ["O", 0.4073, 0.716, 0.6364], ["O", 0.3516, 0.9716, 0.6875], ["O", 0.3054, 0.5818, 0.9061]]}, "structure_after_r2scan": {"lattice_angstrom": [[10.809, -0.14, -0.059], [-0.14, 10.969, -0.145], [-0.059, -0.145, 10.963]], "sites_fractional": [["O", 0.7188, 0.3014, 0.5431], ["Lu", 0.0596, 0.5363, 0.5949], ["O", 0.9613, 0.278, 0.1118], ["N", 0.259, 0.9985, 0.1891], ["Zr", 0.2576, 0.8108, 0.5897], ["O", 0.9473, 0.9403, 0.7674], ["O", 0.164, 0.5146, 0.3926], ["O", 0.0092, 0.1844, 0.8303], ["O", 0.4754, 0.2993, 0.3745], ["O", 0.0503, 0.5755, 0.7892], ["O", 0.9043, 0.5466, 0.4778], ["N", 0.664, 0.8573, 0.661], ["O", 0.4494, 0.2821, 0.139], ["Zr", 0.5619, 0.416, 0.2438], ["Lu", 0.5513, 0.3198, 0.671], ["Zr", 0.5964, 0.1775, 0.0564], ["O", 0.0934, 0.7255, 0.5399], ["Zr", 0.1415, 0.555, 0.9578], ["O", 0.6589, 0.3558, 0.0581], ["O", 0.7402, 0.0976, 0.7984], ["Zr", 0.0707, 0.9336, 0.1907], ["Zr", 0.3297, 0.1819, 0.2622], ["Zr", 0.4084, 0.5691, 0.751], ["Zr", 0.3668, 0.8924, 0.3194], ["O", 0.34, 0.7377, 0.4261], ["O", 0.3866, 0.7512, 0.1839], ["O", 0.1441, 0.7757, 0.272], ["O", 0.1638, 0.8246, 0.7612], ["N", 0.2086, 0.5122, 0.1288], ["O", 0.4067, 0.8459, 0.9554], ["Zr", 0.7069, 0.749, 0.8136], ["Lu", 0.9788, 0.6951, 0.3683], ["O", 0.9994, 0.062, 0.2977], ["Zr", 0.8519, 0.1761, 0.2273], ["O", 0.2447, 0.4829, 0.6524], ["O", 0.3529, 0.2748, 0.6335], ["Zr", 0.0882, 0.2016, 0.002], ["Zr", 0.7213, 0.8601, 0.2878], ["O", 0.4982, 0.4918, 0.5944], ["O", 0.4913, 0.1159, 0.9174], ["O", 0.0498, 0.7062, 0.0006], ["O", 0.7134, 0.3565, 0.7863], ["Zr", 0.3412, 0.1038, 0.5517], ["Zr", 0.3671, 0.0023, 0.0208], ["N", 0.7062, 0.285, 0.2789], ["O", 0.8617, 0.7233, 0.6967], ["Zr", 0.7963, 0.4104, 0.4177], ["Lu", 0.6156, 0.1595, 0.418], ["Zr", 0.0002, 0.7531, 0.8189], ["O", 0.6548, 0.9035, 0.9071], ["O", 0.8789, 0.0783, 0.5649], ["Zr", 0.832, 0.8942, 0.603], ["O", 0.6613, 0.528, 0.3649], ["Lu", 0.0423, 0.1673, 0.4705], ["Zr", 0.8294, 0.9976, 0.9198], ["O", 0.8226, 0.8071, 0.4347], ["Lu", 0.327, 0.4063, 0.4758], ["O", 0.5022, 0.0483, 0.1495], ["Lu", 0.1742, 0.3065, 0.723], ["Lu", 0.5187, 0.6573, 0.4694], ["O", 0.9418, 0.5542, 0.2213], ["O", 0.7351, 0.0386, 0.3139], ["Zr", 0.6489, 0.466, 0.9167], ["O", 0.0076, 0.0199, 0.0339], ["Lu", 0.0732, 0.4023, 0.2403], ["O", 0.9043, 0.8233, 0.2147], ["Lu", 0.8501, 0.2299, 0.7005], ["Lu", 0.135, 0.0157, 0.7765], ["Lu", 0.8643, 0.6737, 0.0851], ["O", 0.4671, 0.4015, 0.8419], ["N", 0.5595, 0.6381, 0.8608], ["O", 0.6685, 0.7493, 0.1316], ["O", 0.7923, 0.5832, 0.925], ["Lu", 0.3502, 0.3988, 0.0202], ["O", 0.5376, 0.1275, 0.6039], ["O", 0.0121, 0.3326, 0.6134], ["Zr", 0.5035, 0.7113, 0.0399], ["O", 0.1712, 0.3623, 0.9145], ["N", 0.2285, 0.234, 0.405], ["O", 0.2104, 0.2642, 0.1374], ["O", 0.7661, 0.1009, 0.0681], ["Lu", 0.5544, 0.998, 0.7559], ["O", 0.2465, 0.9462, 0.4642], ["O", 0.9426, 0.2983, 0.3602], ["O", 0.5575, 0.8282, 0.3655], ["O", 0.4343, 0.0622, 0.3847], ["O", 0.1596, 0.1252, 0.6277], ["O", 0.8575, 0.8128, 0.9347], ["O", 0.4183, 0.5285, 0.3382], ["Zr", 0.2674, 0.6255, 0.2686], ["O", 0.5025, 0.5276, 0.0884], ["O", 0.2313, 0.0939, 0.9285], ["O", 0.4063, 0.7138, 0.6439], ["O", 0.3482, 0.9742, 0.6844], ["O", 0.3121, 0.5883, 0.9125]]}, "run_times": ["r²SCAN and HSE06 on the channel's crystal in our DFT code (8 atoms): 8 s on 16 vCPUs (Intel Xeon).", "melt, quench and vibrations of the glass with PET-MAD, 6 runs (95 atoms): 1,114 to 2,303 s each on 4 vCPUs (AMD EPYC, Intel Xeon).", "r²SCAN relaxation of the glass in our DFT code, 6 runs (95 atoms): 210 to 683 s each on 16 vCPUs (Intel Xeon).", "levels of the glass in our DFT code, once with HSE06 and twice with dielectric-dependent PBE0, 6 runs (95 atoms): 514 to 1,696 s each on 16 vCPUs (Intel Xeon).", "melt and quench of the insulator on the channel with PET-MAD, 10 runs (274 atoms): 1,261 to 1,899 s each on 16 vCPUs (AMD EPYC).", "r²SCAN relaxation of the stack in our DFT code, 10 runs (370 atoms): 257 to 651 s each on 16 vCPUs (Intel Xeon)."]}